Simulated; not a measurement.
{"formula": "AlTi2O5", "space_group": "Cmcm", "property": "electronic permittivity and Born charges", "method": {"name": "HSE06 perturbation theory, with the ions held, on the structure from r²SCAN+U (U = 1.4 eV on Ti), in its magnetic order", "program": "dft", "known_error": "In our tests of HSE06 on 15 magnetic insulators, beside four in which it gave no value or didn't finish, the electronic permittivity was typically 6% from the measured one, and no crystal's mean error was much over 10%, except in two compounds of Eu, whose values were 20 and 51% too high."}, "notes": ["The structure's stability wasn't tested in HSE06.", "The remaining notes are on the crystal's structure and ground state.", "r²SCAN+U can choose the wrong magnetic order, or give one to a crystal that really has none.", "A U can give moments to a compound with one d electron that really has none, as it does the metal SrVO₃, and VO₂, whose ions really pair."], "caution": "Some of these results are doubtful; see the notes after them.", "structure": {"cell": {"a": 3.713, "b": 9.852, "c": 9.542}, "sites": [["Al", "4c", 0, 0.1889, 0.25], ["Ti", "8f", 0, 0.1312, 0.5737], ["O", "4c", 0, 0.7397, 0.25], ["O", "8f", 0, 0.0558, 0.1165], ["O", "8f", 0, 0.3128, 0.085]], "relaxed_in": "r²SCAN+U (U = 1.4 eV on Ti)", "starting_structure": "a calculated one from the Alexandria database"}, "values": {"electronic_permittivity": null, "refractive_index": null, "principal_refractive_indices": null, "birefringence": null, "reflectance_below_the_gap": null, "electronic_polarisability_Å3_per_formula_unit": null, "electronic_permittivity_tensor": null, "born_charges_e": null}, "ground_state": {"method": "r²SCAN+U", "program": "dft", "energy_above_hull_meV_per_atom": 37, "magnetic_order": "ferromagnetic", "kind_of_order_is_decided_in_this_method": false}, "notes_on_the_results": {"notes": ["The numbers that follow are only as calculated, and are too unsure to count as results. The response to a field didn't converge with the k-points of our usual mesh, nor with those of a finer one.", "Electronic permittivity ε∞, with the ions held: 4.53 along a, 4.74 along b and 248.24 along c, with a mean of 85.83. Well below the gap and above the vibrations, the mean gives a refractive index of 9.265, and the birefringence is 13.627.", "Born charges in e, as means over directions: Al −5.74 (principal values −23.43, +2.88 and +3.34), Ti +12.15 (principal values −18.72, +5.10 and +50.05), O1 +26.02 (principal values −2.28, −1.75 and +82.09), O2 −14.36 (principal values −81.80, −1.02 and +39.73), O3 −7.92 (principal values −27.71, −4.38 and +8.33).", "Where the gap without exact exchange is narrow or closed, as it is here, HSE06's electronic permittivity can be far off.", "The remaining notes are on the crystal's structure and ground state.", "The magnetic order is undecided, since the lowest states are too close to rank with confidence."]}, "run_times": {"this_property": ["HSE06 single point (16 atoms, 48 k-points, spin-polarised): 1.8 min on 16 vCPUs (AMD EPYC).", "HSE06 DFPT permittivity and Born charges with their ground state, 2 runs (16 atoms, spin-polarised): 90 min (192 k-points) and 2.5 h (48 k-points) on 32 vCPUs (AMD EPYC).", "PBEsol+U single point, 5 runs (16 atoms, spin-polarised): from 9 s (48 k-points) to 32 s (240 k-points) on 4 vCPUs (AMD EPYC), summing to 76 s.", "PBEsol+U search for the lowest filling of the orbitals, 2 runs (16 atoms, 24 k-points, spin-polarised, light settings): 10 to 92 s each on 4 vCPUs (AMD EPYC).", "PBEsol+U single point with band energies (16 atoms, 240 k-points, bands at 124 k-points, spin-polarised): 23 s on 16 vCPUs (AMD EPYC).", "PBEsol+U single point with band energies (16 atoms, 240 k-points, bands at 15 k-points, spin-polarised): 29 s on 4 vCPUs (AMD EPYC).", "Together these used 130 vCPU-hours."]}}